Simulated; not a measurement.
{"property": "capture of carriers at a defect's level", "host": "4H-SiC", "formula": "SiC", "space_group": "P6_3mc", "defect": "S on a site of C next to an interstitial O", "symbol": "S_C–O_i", "level": "(+1/0)", "lies_on": "the quasi-cubic site of C", "method": "Every value is calculated by DFT, and not measured, in our plane-wave PAW DFT code. Each is under its method's name: the screened hybrid HSE06; DD-r²SCAN, which is r²SCAN with a share of 1/ε∞ = 0.151 of unscreened exact exchange; the middle-range hybrid HISS; or plain r²SCAN, whose gap is too narrow. The cell has 160 sites, on r²SCAN's lattice, with a shifted 2×2×2 k-mesh and smooth cutoffs centred on 510 eV (HSE06 and HISS) and 540 eV (DD-r²SCAN and r²SCAN). Each charge's start came from a search of many sites, shapes and spins in r²SCAN and HSE06, on an earlier build, or from further HSE06 relaxations that bettered it. HSE06 relaxed those starts. To find two states that a downhill path joins, one charge's structure is then given the other charge and relaxed. Each method relaxed both states at those spins, and followed each along the line through the minima, with closed shells kept unpolarised. Lower electronic states were searched for at both minima's structures, and not at the other points. The points take a looser SCF tolerance than the default, which moved a test's energy by under 0.2 meV. Where the carrier leaves its orbital on the defect, the difference of the two curves is extended as a straight line. Levels have Kumagai and Oba's correction (Phys. Rev. B 89, 195205), and count from that method's own band edges. The ions beyond the cell are added, as a second vibration that a point charge displaces, to the relaxation energies, Huang–Rhys factors, light, barriers and cross-sections. Cross-sections follow Alkauskas, Yan and Van de Walle (Phys. Rev. B 90, 075202), on each method's anharmonic curves. All take HSE06's electron–phonon coupling with the bands within 26 meV of the edge, uncorrected for the cell's charge, and a point charge's Sommerfeld factor at HSE06's harmonic mean mass. That analysis is by our own code. There is no spin–orbit coupling, dispersion term, vibrational entropy or narrowing of the gap by vibrations.", "lab_check": {"result": "This kind missed most of the marks that were set before it was compared with measurements. Only its levels passed. The figures are HSE06's, mostly for Si, Ge and GaN, and no gate oxide or silicon nitride was checked.", "levels": "Passed in HSE06 and DD-r²SCAN, and missed in the other two. 55 of 57 were found, and missed by 0.13 eV on average (10% of the gap), and by up to 0.67. DD-r²SCAN's missed by 0.13, HISS's by 0.18 and r²SCAN's by 0.28. Differences within a host missed by 0.14 eV, which is 90% of their mean size, though those over 0.2 eV had the right sign in 93% of pairs. The only three in oxides (Ga₂O₃ and ZnO) were all about 0.4 eV too shallow (34 to 71% of their depth). HSE06's gaps of GaN and AlN are 8% too narrow, and the other hybrids' 5 to 16% too wide. Oxides' gaps may be further off.", "relaxation_energies": "Missed. 20 were too large by 0.17 eV on average (53% of the measured mean), as an offset and not a factor, and the other hybrids' were larger still. In GaN about 0.07 eV of that comes from how the measured ones are defined. Changes within a host were good to 28%, and those over 0.1 eV had the right sign in 96% of pairs. Ten phonon energies were 37% too low, largely as they leave out the ions beyond the cell.", "light": "Missed. All 16 energies were too low, by 0.45 eV on average (17%; DD-r²SCAN's missed by 12% and HISS's by 11%) and by up to 1.3 in ZnO, though changes over 0.2 eV within a host all had the right sign. Ten widths in GaN were within 11% on average, but their order was unreliable.", "cross_sections": "Missed badly. 30 of 44 got a value. The 16 that release under three times their relaxation energy were off by a median factor of 10, and by up to 10⁵. The other 14 were off by a median factor of about 6,000, and by up to 10¹⁰ or more, nearly all too low, as were all 7 at attractive centres.", "barriers": "Missed. The cross-sections' own had a value for only 11, which missed by 0.02 eV on average, or as much as their size. Of the 16 classical barriers on the curves, 8 were under 0.1 eV, and the rest were 0.12 to 2.3 eV. So a high barrier or a small cross-section here doesn't show that the real capture is slow."}, "known_error": "A random sample, of 69 levels of 25 defects, was repeated in HSE06 in a cell about twice as large, at one k-point. In gaps over 2 eV the levels moved by 0.3% of the gap on average, the relaxation energies by 1.5% of their mean and the barriers by 5% of theirs. In narrower gaps those were 1.3%, 7% and 27%, the last mostly in a few cases. Cross-sections typically moved under twofold, but at worst by over 10⁵ (in Ge). By the later, fuller set of those repeats, about one in nine distances between the minima, and one in seven Huang–Rhys factors, moved by 10% or more. Searching 26 crossings in all coordinates changed their barriers by about 20% of their mean, and lowered 5 by over 0.1 eV. In a small cell, VASP's HSE06 repeated 172 sums of the two relaxation energies to 0.3% of their mean in the wider gaps, and to 0.5% in the narrower. In one more it ended in another electronic state, and was 55% higher. A barrier that rests on an extended curve is rough. Searching 61 defects again, with three times the random moves, found a lower state at 7 of their 183 stable charges (4%).", "definitions": "Q is the mass-weighted distance along the straight line from the higher charge's minimum (x = 0) to the lower's (x = 1). A charge's relaxation energy is its energy at the other's structure above its own minimum. Its phonon energy is from the cell's curvature along Q about that minimum, and its Huang–Rhys factor counts the phonons in its relaxation. A barrier on the curves is the least classical energy at which the two states meet, with the carrier at its band's edge. Tunnelling or a crossing off the line can make a real activation energy far lower, and a repulsive centre's field adds to it. Marcus's is (released − λ)²/4λ, for the mean relaxation energy λ, where the two are within twofold. A capture is inverted if it releases more than the final charge's relaxation energy. Light's energies are vertical ones, between the level and that band's edge. They're given where they lie in the gap and both charges keep the carrier on the defect, and don't show that it glows. A width is at half height, for a Gaussian. It takes one vibration along the line for all those in the cell, and so is narrower than they would give wherever soft and stiff ones both take part. A cross-section is for direct capture by many phonons alone, into one final structure, and is the coefficient over √(3kT/m), with the density-of-states mass. It leaves out capture through excited or hydrogen-like states, other vibrations, Auger capture and light, so a real one can be far larger. The carrier is taken to be in its band, though many oxides trap holes by themselves. A host's atom between the sites, with an empty site beside it, has sometimes just swung aside by about 1 Å, with its bonds whole. A small v is a vacancy.", "notes_with_values_in_HSE06_unless_they_name_another_method": ["Some of these results are doubtful; see the notes after them."], "band_gap_eV": {"HSE06": 3.14, "DD-r²SCAN": 3.5, "HISS": 3.68, "r²SCAN": 2.61}, "level_above_valence_band_eV": {"HSE06": 0.22, "DD-r²SCAN": 0.41, "HISS": 0.53, "r²SCAN": -0.06}, "distance_between_the_minima_u½Å": {"HSE06": 2.09, "DD-r²SCAN": 2.32, "HISS": 2.76, "r²SCAN": 1.81}, "longest_move_of_an_atom_Å": {"HSE06": 0.29, "DD-r²SCAN": 0.31, "HISS": 0.36, "r²SCAN": 0.25}, "part_of_each_relaxation_energy_from_ions_beyond_the_cell_eV": 0.09, "states": [{"charge": 1, "net_spin_μB": 1, "structure_in_HSE06": "One O lies between the sites, with 3 Si at 1.69 to 1.93 Å and 1 C at 2.13 Å. One S lies on a 4-fold site of C, with 4 Si at 2.09 to 2.25 Å and 1 O at 2.30 Å. Those two atoms are 2.30 Å apart.", "relaxation_is_a_rough_one_from_an_extended_curve_in": "HSE06, HISS and r²SCAN", "relaxation_energy_eV": {"HSE06": 0.64, "DD-r²SCAN": 0.58, "HISS": 1.01, "r²SCAN": 0.59}, "phonon_energy_meV": {"HSE06": 33, "DD-r²SCAN": 32, "HISS": 31, "r²SCAN": 34}, "Huang_Rhys_factor": {"HSE06": 17.0, "DD-r²SCAN": 16.0, "HISS": 31.0, "r²SCAN": 16.0}}, {"charge": 0, "net_spin_μB": 0, "structure_in_HSE06": "One O lies between the sites, with 3 Si at 1.73 to 1.77 Å. One S lies 0.30 Å from a 4-fold site of C, with 4 Si at 2.08 to 2.27 Å and 1 O at 2.29 Å. Those two atoms are 2.29 Å apart.", "relaxation_energy_eV": {"HSE06": 1.42, "DD-r²SCAN": 1.59, "HISS": 1.97, "r²SCAN": 1.17}, "phonon_energy_meV": {"HSE06": 62, "DD-r²SCAN": 62, "HISS": 63, "r²SCAN": 61}, "Huang_Rhys_factor": {"HSE06": 22.0, "DD-r²SCAN": 25.0, "HISS": 30.0, "r²SCAN": 18.0}}], "electron_capture": {"reaction": "S_C–O_i(+1) + e⁻ → S_C–O_i(0)", "centre": "attractive", "energy_released_eV": {"HSE06": 2.92, "DD-r²SCAN": 3.09, "HISS": 3.15, "r²SCAN": 2.67}, "barrier_rests_on_an_extended_curve_in": "HSE06 and r²SCAN", "Marcus's_barrier_eV": {"HISS": 0.46, "r²SCAN": 0.91}, "emitted_light_eV": {"HSE06": 1.5, "DD-r²SCAN": 1.5, "HISS": 1.18, "r²SCAN": 1.5}, "its_width_at_0_K_eV": {"HSE06": 0.65, "DD-r²SCAN": 0.65, "HISS": 0.63, "r²SCAN": 0.64}, "doubts_on_the_cross_section": "An attractive centre often captures much faster through its hydrogen-like states.", "direct_multiphonon_cross_section_at_300_K_cm²": {"HSE06": 4e-18, "DD-r²SCAN": 1.8e-18, "HISS": 2.6e-17, "r²SCAN": 3.1e-18}, "its_range_among_the_hybrids_in_decades": 1.2, "in_HSE06": {"coupling_eV_per_u½Å": 0.056, "coupling_taken_at": "S_C–O_i(+1)", "Sommerfeld_factor_at_300_K": 9.5, "coefficient_at_300_K_cm³_per_s": 7.8e-11, "cross_section_cm²": {"150 K": 5.7e-19, "450 K": 2e-17}, "its_activation_energy_near_300_K_eV": 0.1}}, "hole_capture": {"reaction": "S_C–O_i(0) + h⁺ → S_C–O_i(+1)", "centre": "neutral", "energy_released_eV": {"HSE06": 0.22, "DD-r²SCAN": 0.41, "HISS": 0.53, "r²SCAN": -0.06}, "barrier_rests_on_an_extended_curve_in": "HSE06, DD-r²SCAN, HISS and r²SCAN", "barrier_on_the_curves_eV": {"DD-r²SCAN": 0.06, "HISS": 0.09}, "Marcus's_barrier_eV": {"HISS": 0.15, "r²SCAN": 0.25}, "absorbed_light_that_frees_the_carrier_eV": {"HSE06": 1.64, "DD-r²SCAN": 2.0, "HISS": 2.5, "r²SCAN": 1.11}, "direct_multiphonon_cross_section_at_300_K_cm²": {"HSE06": 4.4e-16, "DD-r²SCAN": 4.6e-15, "HISS": 1.5e-15, "r²SCAN": 3.2e-18}, "its_range_among_the_hybrids_in_decades": 1.0, "in_HSE06": {"coupling_eV_per_u½Å": 0.037, "coupling_taken_at": "S_C–O_i(+1)", "Sommerfeld_factor_at_300_K": 1.0, "coefficient_at_300_K_cm³_per_s": 4e-09, "cross_section_cm²": {"150 K": 1.8e-16, "450 K": 8e-16}, "its_activation_energy_near_300_K_eV": 0.04}}, "agreement_between_methods": {"the_level_lies": {"in the gap's lower half": "HSE06, DD-r²SCAN and HISS", "outside the gap": "r²SCAN"}, "the_lower_barrier_on_the_curves_is": {"the hole's": "HSE06, DD-r²SCAN, HISS and r²SCAN"}, "the_electron's_capture_is": {"inverted": "HSE06, DD-r²SCAN, HISS and r²SCAN"}, "the_hole's_capture_is": {"not inverted": "HSE06, DD-r²SCAN, HISS and r²SCAN"}, "range_of_λ_among_the_hybrids_as_percent_of_its_mean": 38}, "atoms_in_HSE06": {"orbital_that_takes_the_carrier": "By Löwdin's projections at x = 0.5 and one k-point, which can make like atoms differ, it has 40% on C1 (mostly p), 16% on O1 (mostly p), 6% on C4 (mostly p), 6% on C5 (mostly p) and 5% on Si1 (mostly p), and 7% on the half of the atoms that is furthest from the defect.", "bonds_and_near_distances_that_change_most_Å_from_+1_to_0": ["Si1–C1 2.381 → 1.952", "Si3–O1 1.933 → 1.732", "O1–C1 2.14 → 2.28", "Si1–O1 1.690 → 1.769", "Si1–C4 1.902 → 1.974", "Si2–C3 1.897 → 1.945", "Si1–C2 1.904 → 1.951"], "columns": "atom | place at x = 0, in Å from the defect's middle | move to x = 1, in Å | moments at x = 0 and 1, in μB | Bader charges likewise", "nearest_atoms": ["O1 | -0.87 0.59 0.47 | 0.07 -0.22 0.17 | 0.16 0.00 | -1.64 -1.73", "S1 | 0.87 -0.59 -0.47 | 0.03 -0.02 -0.06 | 0.00 0.00 | -1.60 -1.60", "Si1 | -2.46 1.14 0.35 | 0.17 0.10 -0.07 | 0.05 0.00 | 2.86 2.91", "Si2 | 0.63 1.49 0.35 | -0.08 -0.05 0.01 | 0.02 0.00 | 2.95 2.91", "Si3 | -1.06 -1.33 0.33 | 0.01 0.01 0.04 | 0.01 0.00 | 2.88 2.91", "Si4 | 2.53 -1.55 0.36 | 0.00 0.00 -0.01 | 0.00 0.00 | 2.86 2.86", "C1 | -0.69 2.46 -0.52 | -0.19 -0.10 0.08 | 0.42 0.00 | -2.29 -2.83", "Si5 | 0.70 -0.49 -2.61 | 0.00 0.00 -0.03 | 0.00 0.00 | 2.87 2.87", "C2 | -2.61 -0.59 -0.43 | 0.03 0.04 -0.02 | 0.00 0.00 | -2.84 -2.83", "C3 | 2.24 2.19 -0.35 | -0.05 -0.01 0.01 | 0.00 0.00 | -2.84 -2.82", "C4 | -3.90 2.17 -0.36 | -0.02 0.00 0.01 | 0.03 0.00 | -2.81 -2.83", "C5 | 0.71 4.88 -0.36 | -0.01 0.00 0.00 | 0.05 0.00 | -2.83 -2.87"]}, "curves_in_HSE06": {"columns": "x | Q in u½Å | the cell's energy in eV above its own minimum, of S_C–O_i(+1) | of S_C–O_i(0). Brackets mark a point that the curve leaves out, as one charge's electrons are changing their state there or before it, and a dash one that wasn't obtained.", "points": ["-1.99 | -4.16 | 2.605 | –", "-1.51 | -3.15 | 1.426 | (4.653)", "-1.01 | -2.11 | 0.614 | (3.637)", "-0.49 | -1.03 | 0.143 | 2.457", "0.00 | 0.00 | 0.000 | 1.331", "0.25 | 0.52 | 0.036 | 0.824", "0.50 | 1.04 | 0.140 | 0.403", "0.75 | 1.57 | 0.293 | 0.111", "1.00 | 2.09 | (0.420) | 0.000", "1.29 | 2.69 | (0.632) | 0.184", "1.51 | 3.15 | – | 0.636", "1.73 | 3.60 | – | 1.443", "1.93 | 4.03 | – | 2.653"]}, "host_crystal": {"primitive_cell_Å": ["3.0779 0.0000 0.0000", "-1.5390 2.6655 0.0000", "0.0000 0.0000 10.0772"], "supercell_matrix": [[0, 4, 0], [2, -1, -1], [-5, -2, 0]], "nearest_image_Å": 12.3, "means_over_directions_in_r²SCAN": {"optical_permittivity": 6.64, "static_permittivity": 10.0, "mean_longitudinal_optical_phonon_meV": 121}, "masses_of_one_band_and_valley_in_HSE06": {"electron": {"density_of_states": 0.35, "harmonic_mean": 0.34}, "hole": {"density_of_states": 1.6, "harmonic_mean": 0.68}}}, "notes_on_the_results": {"notes_with_values_in_HSE06_unless_they_name_another_method": ["This S_C–O_i(+1) lies 0.31 eV above the lowest that was found at that charge, and so is metastable. The level between the two charges' lowest states is at 0.54 eV from the valence band's edge.", "S_C–O_i(+1) is never the lowest charge (a negative U), by at least 1.38 eV: +2 and 0 are equal at 1.92 eV from the valence band's edge.", "In DD-r²SCAN the carrier changes its orbital on the defect between the minima. The curves keep to one orbital, so barriers beyond that change are less sure.", "In r²SCAN the level lies outside the gap, so one of the two charges would give up its carrier to a band."]}, "run_times": ["HSE06 relaxation and search for lower electronic states in our DFT code, 4 runs (161 atoms): 28 to 50 s each on one H100.", "HSE06 in our DFT code: both charges' relaxations, the points of both curves, and the searches for lower electronic states (161 atoms): 202 s on one H100.", "HSE06 relaxation of the perfect supercell, and band edges in the primitive cell, in our DFT code (160 atoms): 17 s on one H200.", "HSE06 electron–phonon couplings with the band edges in our DFT code (161 atoms): 152 s on one H100.", "DD-r²SCAN in our DFT code: both charges' relaxations, the points of both curves, and the searches for lower electronic states (161 atoms): 294 s on one H100.", "DD-r²SCAN relaxation of the perfect supercell, and band edges in the primitive cell, in our DFT code (160 atoms): 22 s on one H200.", "HISS in our DFT code: both charges' relaxations, the points of both curves, and the searches for lower electronic states (161 atoms): 288 s on one H100.", "HISS relaxation of the perfect supercell, and band edges in the primitive cell, in our DFT code (160 atoms): 24 s on one H200.", "r²SCAN in our DFT code: both charges' relaxations, the points of both curves, and the searches for lower electronic states (161 atoms): 1,270 s on 32 vCPUs (AMD EPYC 9755).", "r²SCAN relaxation of the perfect supercell, and band edges in the primitive cell, in our DFT code (160 atoms): 27 s on 32 vCPUs (AMD EPYC)."]}